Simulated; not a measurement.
{"formula": "K8Na3Tl13", "space_group": "R-3m", "property": "plasma frequency and Fermi velocity", "method": {"name": "r²SCAN", "program": "The DFT code and BoltzTraP2 26.3.1", "known_error": "In our tests on 28 metals, its plasma frequencies missed the measured ones by 13% in the median and were mostly too high, most of all in the magnets Fe and FeSn, at 1.7 and 2.6 times the measured."}, "notes": ["BoltzTraP2 interpolated the bands from 231 irreducible k-points. The sums over the Fermi surface are at 300 K, without spin–orbit coupling. The plasma frequency is Drude's, unscreened. All electrons are taken to have one mean free path λ, which isn't calculated. Correlations that make electrons heavier are left out."], "structure": {"cell": {"a": 11.127, "c": 23.388}, "sites": [["K", "6c", 0, 0, 0.2398], ["K", "18h", 0.1334, 0.8666, 0.4143], ["Na", "9d", 0.5, 0, 0.5], ["Tl", "3a", 0, 0, 0], ["Tl", "18h", 0.1085, 0.8915, 0.1057], ["Tl", "18h", 0.165, 0.835, 0.6905]], "relaxed_in": "r²SCAN", "starting_structure": "a calculated one from the Materials Cloud three-dimensional crystals database, as copied in the data set Massive Atomic Diversity"}, "values": {"plasma_frequency_eV": 0.77, "rms_fermi_velocity_1e5_m_per_s": 2.1, "resistivity_times_mean_free_path_1e-16_ohm_m2": 232, "lowest_plasma_frequency_eV": 0.74, "highest_plasma_frequency_eV": 0.78, "resistivity_times_mean_free_path_along_best_axis_1e-16_ohm_m2": 227, "resistivity_times_mean_free_path_along_worst_axis_1e-16_ohm_m2": 244}, "ground_state": {"method": "r²SCAN", "program": "dft", "energy_above_hull_meV_per_atom": 0, "magnetic_order": "none"}, "notes_on_the_results": {"notes": ["The plasma frequency is 0.78 eV in the ab plane and 0.74 along c, with a root mean square of 0.77. On their own k-mesh, these sums have 0.18 states per eV and atom at the Fermi level.", "The resistivity times λ is 227 × 10⁻¹⁶ Ω m² in the ab plane and 244 along c, with a harmonic mean of 232."]}, "run_times": {"this_property": ["r²SCAN single point with band energies, 7 runs (24 atoms, 4×4×4 k-mesh): from 16 s (bands at 16 k-points) to 96 s (bands at 320 k-points) on 16 vCPUs (AMD EPYC), summing to 7.0 min.", "BoltzTraP2, band interpolation and Boltzmann transport, 4 runs (24 atoms, 6 bands): from 2 s (16 irreducible k-points) to 2 s (231 irreducible k-points) on 4 vCPUs (AMD EPYC), summing to 8 s.", "Together these used 1.9 vCPU-hours."]}}